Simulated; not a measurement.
{"formula": "Nb4Ru4Ir5", "space_group": "I4/m", "property": "Bader charges", "method": {"name": "r²SCAN, with Bader's analysis of the density", "program": "our DFT code", "known_error": "In our tests on over 100 crystals, our DFT code's and VASP's mean charges of an element differed by 0.01 e in the median, and by about 0.3 e at most, in perchlorates, where our DFT code's match a calculation with all the electrons."}, "notes": ["Sites are numbered by element in the order of the structure's list, and are given only where an element's atoms differ by 0.05 e or more.", "A Bader charge is not an oxidation state: in a salt it's usually smaller, and in an alloy it also counts how the atoms share the space.", "Our own script averages the atoms' charges, and gives any maximum of the density on a bond between two like atoms of a non-metal or metalloid to those atoms.", "Electrons between the atoms, as in an electride, count as an atom's unless the density has a maximum there.", "The values leave out spin–orbit coupling."], "structure": {"cell": {"a": 10.039, "c": 3.89}, "sites": [["Nb", "8h", 0.1367, 0.2307, 0], ["Ru", "8h", 0.0768, 0.6057, 0], ["Ir", "2a", 0, 0, 0], ["Ir", "8h", 0.3081, 0.4569, 0]], "relaxed_in": "r²SCAN", "starting_structure": "a calculated one from the Alexandria database"}, "values": {"mean_charges_e": {"Nb": 1.4, "Ru": -0.33, "Ir": -0.86}, "charges_of_unlike_sites_e": {"Ir1": -0.63, "Ir2": -0.92}, "mean_basin_volumes_Å3": {"Nb": 12.2, "Ru": 15.1, "Ir": 17.3}}, "ground_state": {"method": "r²SCAN", "program": "our DFT code", "energy_above_hull_meV_per_atom": 84, "magnetic_order": "none"}, "run_times": {"this_property": ["Our DFT code, r²SCAN single point with Bader charges (13 atoms, 648 k-points): 42 s on 16 vCPUs (Intel Xeon)."]}}